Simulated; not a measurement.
{"formula": "SrAu3Al2", "space_group": "Pnma", "property": "vacancy", "of": {"defect": "Au vacancy", "site": ["Au", "4c", 0.2838, 0.25, 0.846], "charge": 0}, "method": {"name": "r²SCAN supercell, relaxed in a fixed cell", "program": "dft", "known_error": "In 25 pure metals the vacancy's energy was 0.3 eV from the measured one on average and up to 1.1 eV off; no alloy or metallic compound was checked, and of magnetic compounds only two oxides, whose O vacancies were 0.3 and 0.9 eV too high."}, "notes": ["It is in a supercell of 96 atoms that repeats every 13.0 Å.", "Its cell was run without spin, so no moment was looked for.", "In the compound the chemical potential of Au is at most its element's, and wherever it is lower, the vacancy costs less by as much.", "An element's sites are numbered in the order in which the structure lists them.", "The values leave out spin–orbit coupling."], "structure": {"cell": {"a": 13.21, "b": 5.512, "c": 6.904}, "sites": [["Sr", "4c", 0.0896, 0.25, 0.1538], ["Au", "4c", 0.2838, 0.25, 0.846], ["Au", "4c", 0.3069, 0.25, 0.4417], ["Au", "4c", 0.493, 0.25, 0.9068], ["Al", "8d", 0.1515, 0.4999, 0.6412]], "relaxed_in": "r²SCAN", "starting_structure": "a calculated one from the Materials Project"}, "values": {"formation_energy_with_its_atom_put_in_its_element_eV": 1.39, "the_same_with_no_atom_moved_eV": 1.66, "element_as": "fcc Au (space group Fm-3m)", "change_of_net_moment_muB": null}, "ground_state": {"method": "r²SCAN", "program": "dft", "energy_above_hull_meV_per_atom": 0, "magnetic_order": "none"}, "notes_on_the_results": {"notes": ["Of the sites that DFT relaxed, the cheapest is Au1.", "Relaxing moves the nearest atoms: 4 Al by 0.07 Å inwards on average; 4 Au by 0.09 to 0.19 Å inwards.", "A learned potential (PET-OMat) gave DFT its first guesses, and found no other low minimum by pushing the atoms around this vacancy. Also relaxed: Au3, 0.19 eV higher (its largest move is Au's 0.12 Å); Au2, 0.31 eV higher (its largest move is Au's 0.10 Å). That comparison is only on the relaxation's coarser k-points."]}, "run_times": {"this_property": ["The learned potential PET-OMat, relaxations of a supercell with a vacancy (95 atoms, 3 defect positions): 60 s on 16 vCPUs (AMD EPYC).", "r²SCAN relaxation in a fixed cell, 4 runs (8 k-points, 4 steps): from 96 s (96 atoms) to 2.2 min (95 atoms) on 16 vCPUs (Intel Xeon), summing to 7.7 min.", "r²SCAN single point, 6 runs: from 67 s (95 atoms, 8 k-points) to 8.3 min (95 atoms, 72 k-points) on 16 vCPUs (Intel Xeon), summing to 20 min.", "r²SCAN single point (24 atoms, 32 k-points): 30 s on 4 vCPUs (Intel Xeon).", "Together these used 7.8 vCPU-hours.", "Its runs, timed or not, include those on the perfect crystal, but not any shared ones behind its element's energy."]}}